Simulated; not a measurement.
{"formula": "Ca5Pd4", "space_group": "C2/m", "property": "relaxed structure and formation energy", "method": {"name": "r²SCAN", "program": "dft", "known_error": "On alloys and other crystals with few anions or none in our tests, it missed measured formation enthalpies by 0.05 eV per atom and volumes by 1.5% on average. Its competing phases and elements may have used any of our builds. Put on one zero, their energies agreed within 0.13 meV per atom in nine of ten, but about one magnetic run in fifty ended in another state."}, "notes": ["A learned potential took the relaxation's first steps, and DFT finished it. No distortion of lower symmetry was looked for, except any that an order of spins or orbitals brings, so the crystal may be unstable against one.", "The hull is built from a list of measured and predicted phases of these elements, in the same method. Most of those were relaxed by a learned potential and then loosely by DFT, which in a few left the potential's cell as it was.", "In our tests the cohesive energies of 22 transition metals missed by 0.4 eV per atom on average, and a compound carries its elements' errors in proportion.", "The states at the Fermi level are averaged over about 0.1 eV.", "A label such as Ca1 counts that element's sites, in the structure's order.", "The formation energy is relative to fcc Ca and fcc Pd (ferromagnetic in r²SCAN, unlike the real metal; the moments lower that metal by about 10 meV per Pd atom)."], "values": {"formation_energy_eV_per_atom": -0.62, "energy_above_hull_meV_per_atom": 23, "cohesive_energy_eV_per_atom": 3.6, "band_gap_eV": 0.0, "states_at_fermi_level_per_eV_per_atom": 0.36, "unenhanced_sommerfeld_coefficient_mJ_per_K2_per_mol_of_atoms": 0.84, "density_g_per_cm3": 4.69, "volume_Å3_per_atom": 24.61, "magnetic_order": "none", "dimensions_of_bonding": 3, "is_polar": false, "nearest_neighbours_Å": {"Pd–Pd": 2.7, "Ca–Pd": 2.84}, "neighbours": {"Ca1": "4 Pd at 2.84 Å and 4 Ca at 3.47 Å", "Ca2": "7 Pd at 3.06 to 3.20 Å and 7 Ca at 3.62 to 3.89 Å", "Ca3": "6 Pd at 2.96 to 3.38 Å and 6 Ca at 3.47 to 3.89 Å", "Pd1": "2 Pd at 2.70 and 2.72 Å and 7 Ca at 2.96 to 3.17 Å", "Pd2": "1 Pd at 2.70 Å and 8 Ca at 2.84 to 3.38 Å"}, "lowest_mixture_of_other_formulas": [{"formula": "Ca3Pd2", "space_group": "R-3", "share_of_atoms": 0.556, "formation_energy_eV_per_atom": -0.621, "structure_is_from": "the Materials Project"}, {"formula": "CaPd", "space_group": "Cmcm", "share_of_atoms": 0.444, "formation_energy_eV_per_atom": -0.67, "structure_is_by_analogy": true}], "energy_above_that_mixture_meV_per_atom": 23}, "structure": {"cell": {"a": 10.958, "b": 4.218, "c": 10.329, "beta": 111.89}, "sites": [["Ca", "2a", 0, 0, 0], ["Ca", "4i", 0.1055, 0, 0.3961], ["Ca", "4i", 0.2406, 0, 0.8213], ["Pd", "4i", 0.3861, 0, 0.3862], ["Pd", "4i", 0.4508, 0, 0.1584]], "relaxed_in": "r²SCAN", "before_relaxation": {"source": "a calculated one from the Alexandria database", "space_group": "C2/m", "cell": {"a": 11.012, "b": 4.215, "c": 10.441, "beta": 111.69}, "sites": [["Ca", "2a", 0, 0, 0], ["Ca", "4i", 0.1047, 0, 0.3947], ["Ca", "4i", 0.2409, 0, 0.8215], ["Pd", "4i", 0.3843, 0, 0.3872], ["Pd", "4i", 0.4518, 0, 0.1594]]}}, "notes_on_the_results": {"notes": ["Another structure of this formula, one built by analogy with a form of Sr₅Pb₄, in space group Pnma, lies 22 meV per atom below the crystal. That structure has a formation energy of −0.642 eV per atom and 24.2 Å³ per atom, and is listed with 36 atoms in its primitive cell. On its own mesh of k-points, that structure's gap is zero in r²SCAN.", "The relaxed crystal is itself among the listed phases, one from Alexandria.", "No lower state came from starting with parallel spins."]}, "run_times": {"relaxation_and_ground_state": ["The learned potential PET-MAD, first guess at the structure, which DFT may not use (9 atoms): 13 s on 4 vCPUs (Intel Xeon).", "r²SCAN single point, 2 runs (9 atoms): 12 s (48 k-points, spin-polarised) and 19 s (180 k-points, light settings) on 4 vCPUs.", "r²SCAN single point, 3 runs (9 atoms): from 8 s to 11 s (both of those: 180 k-points, spin-polarised, light settings) on 16 vCPUs, summing to 28 s.", "r²SCAN relaxation, 2 runs (9 atoms): 10 s (200 k-points, 5 steps) and 21 s (400 k-points, 4 steps) on 16 vCPUs (Intel Xeon).", "r²SCAN single point with band energies (9 atoms, 200 k-points, bands at 283 k-points): 32 s on 16 vCPUs (Intel Xeon).", "Together these used 27 vCPU-minutes."]}}